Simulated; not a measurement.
{"formula": "Ti6IrIn", "space_group": "Pm-3", "property": "Mössbauer parameters", "of": {"nucleus": "193Ir"}, "method": {"name": "r²SCAN", "program": "dft", "known_error": "These runs use the DFT code's usual PAW data, as the ground state did."}, "notes": ["The hyperfine field rests on the calculated magnetic order, leaves out its orbital and dipolar parts, which can be as large, and isn't given as a value. It has hardly been tested at this nucleus, and may be several times off.", "Spin–orbit coupling is left out, which can move the gradients at and beside Ir and In. In our tests it moved some heavy elements' by next to nothing, and Bi's in Bi₂Se₃ by over half.", "The gradients are those of the magnetic state, whose order, uneven filling of the orbitals or slight distortion can give a site a gradient or an asymmetry that the structure's symmetry forbids."], "caution": "The crystal's structure or ground state is in some doubt; see the notes after the results.", "values": {"sites": {"Ir": {"isomer_shift_mm_per_s": 1.74, "quadrupole_splitting_mm_per_s": -0.02, "Vzz_1e21_V_per_m2": -0.128, "asymmetry": 0, "Vzz_axis": "along ⟨111⟩", "contact_hyperfine_field_T": null}}}, "structure": {"cell": {"a": 5.112}, "sites": [["Ti", "6f", 0.2361, 0, 0.5], ["Ir", "1a", 0, 0, 0], ["In", "1b", 0.5, 0.5, 0.5]], "relaxed_in": "r²SCAN", "starting_structure": "a calculated one from the Open Quantum Materials Database"}, "ground_state": {"method": "r²SCAN", "program": "dft", "energy_above_hull_meV_per_atom": 43, "magnetic_order": "antiferromagnetic"}, "notes_on_the_results": {"notes": ["The parameters are for atoms at rest. Velocities are for the γ ray of 73 keV. The splitting has the sign of eQVzz, for the ground level's tabulated quadrupole moment Q of +751 mb (Stone, IAEA, INDC(NDS)-0833, 2021).", "At Ir the calculation gives a contact hyperfine field of zero.", "By Löwdin's projections in the DFT code, Ir's d orbitals hold 7.97 electrons, and dxy + dx²−y² − (dxz + dyz)/2 − dz² is −0.01, with z along the axis of Vzz. These counts move charge from anions to cations, so they compare only between sites with like neighbours, and to about 0.03 electron. A positive imbalance makes Vzz more positive, but uneven p orbitals, which aren't counted, often outweigh it.", "The isomer shift is against Ir metal, from the density at the nucleus by a straight line that is fitted to the measured shifts of 7 sites. So few sites make the known error itself unsure, and five of them are complex ions, which we calculated in salts of our own choice.", "The structure's symmetry would allow no gradient at Ir, but the magnetic order, or a distortion too slight to be shown, breaks that symmetry.", "The remaining notes are on the crystal's structure and ground state.", "DFT often gives a metal weak moments that the real one lacks, so this one's may not be real.", "In its magnetic order, a distortion strains the crystal by up to 0.5% and shifts atoms by up to 0.01 Å, which is averaged out in the structure that is given."]}, "run_times": {"this_property": ["r²SCAN single point with electric field gradients (16 atoms, 9×9×9 k-mesh, spin-polarised): 2.9 min on 16 vCPUs (Intel Xeon).", "r²SCAN single point with electric field gradients on a coarser k-mesh as a check (16 atoms, 7×7×7 k-mesh, spin-polarised): 2.1 min on 16 vCPUs (Intel Xeon).", "r²SCAN single point (16 atoms, 7×7×7 k-mesh, spin-polarised): 40 s on 16 vCPUs (AMD EPYC).", "Together these used 91 vCPU-minutes."]}}